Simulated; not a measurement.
{"material": "amorphous Sn₃₉Ga₃₇In₂₄ oxide", "family": "amorphous oxide semiconductors", "design": {"base": "In", "second": "Sn", "second_percent": 39, "third": "Ga", "third_percent": 37, "fourth": null, "fourth_percent": 0}, "nominal_atomic_percent": {"Ga": 13.73, "In": 8.91, "O": 62.89, "Sn": 14.47}, "method": "One cell of this glass, which learned potentials quenched from the melt and DFT then relaxed. One cell's values scatter about the glass's. Springs kept the hot anions from pairing. So fast a quench leaves more disorder than a real glass has, and the composition may really crystallise or unmix. VASP then calculated the cells in r²SCAN+rVV10 at one k-point, without spin. A learned potential proposes how the ions follow a strain or a field, and directions in which it slides are pinned. That can leave one cell's modulus a fifth too high. The moduli are Voigt's averages, an upper bound. Neighbours are counted within 1.32 times the cation's usual distance to its three nearest anions, and their means are over the cations. The mean bond length averages each kind of bond's median. The formation energy is from the elements' crystals and molecules, with no correction. The electrons' responses are plain r²SCAN's. The spectrum is of independent electrons on a finer mesh, with the empty bands raised by HSE06's shift. Tauc's line is fitted where α is 30,000 to 200,000 per cm, and no gap is given where it ends well below the cells' lowest transitions. The index is at 633 nm, from ε∞ in a finite field, with that spectrum's dispersion.", "check_against_measurements": {"summary": "Against measurements on dense films and bulk glasses of oxides and oxynitrides, this method's mean error, and its root-mean-square error in a change, were: density 1% low and 5% (45 cases); Young's modulus 18% low and 21% (29 cases); index 1% high and 3% (34 cases); dielectric constant κ 3% low and 37% (76 cases); Tauc gap 13% low and 23% (31 cases, and 1 with no value). Over amorphous materials of all sorts, they were 1% high and 2% for 50 bond lengths, and 1% high and 13% for 53 coordination numbers. No formation energy or thermal conductivity was compared.", "properties": {"density": {"bar": "met", "least_change_taken_as_resolved": "12%"}, "Young's modulus": {"bar": "missed, with an error in a change of 21% (23% among films), against a bar of 11% and 64% for predicting no change", "least_change_taken_as_resolved": "26%"}, "refractive index": {"bar": "missed, with an error in a change of 4.1% among films, against a bar of 3.5% and 19% for predicting no change", "least_change_taken_as_resolved": "7%"}, "dielectric constant κ": {"bar": "missed, with an error in a change of 37% (45% among films), against a bar of 15% and 90% for predicting no change", "least_change_taken_as_resolved": "57%"}, "mean bond length": {"bar": "missed, with an error in a change of 2.7% among films, against a bar of 2% and 22% for predicting no change", "least_change_taken_as_resolved": "4%"}, "mean coordination number": {"bar": "missed, with an error in a change of 13% (15% among films), against a bar of 10% and 69% for predicting no change", "least_change_taken_as_resolved": "17%"}}}, "atoms_in_the_cell": {"Ga": 13, "In": 9, "O": 61, "Sn": 14}, "density_g_per_cm3": 6.559, "youngs_modulus_gpa": 138.35, "mean_coordination": 5.611, "mean_bond_length_angstrom": 2.058, "formation_energy_ev_per_atom": -1.866, "bulk_modulus_gpa": 124.265, "shear_modulus_gpa": 52.627, "failures": [], "structure_from_the_learned_potential": {"cubic_cell_side_angstrom": 10.517, "positions_angstrom": {"Ga": [[3.21, 5.831, 9.051], [0.909, 5.76, 5.753], [5.749, 3.287, 0.298], [7.254, 3.362, 8.457], [0.171, 5.381, 1.131], [6.238, 4.466, 3.743], [4.136, 8.601, 2.839], [0.839, 7.729, 8.071], [7.988, 5.042, 0.76], [3.953, 8.83, 8.693], [9.634, 1.407, 7.209], [9.25, 3.13, 3.359], [4.155, 0.236, 0.489]], "In": [[7.503, 7.681, 3.644], [4.302, 1.4, 8.081], [2.937, 5.409, 3.417], [9.296, 1.83, 0.359], [1.328, 0.342, 9.376], [1.167, 0.778, 2.799], [6.998, 1.694, 5.47], [2.528, 3.386, 0.316], [7.206, 10.3, 8.63]], "O": [[9.017, 0.95, 5.4], [1.07, 5.992, 2.593], [0.043, 3.208, 6.747], [5.426, 1.736, 1.311], [6.203, 4.46, 1.841], [7.218, 6.834, 1.536], [4.233, 4.632, 0.067], [7.9, 0.187, 0.101], [0.613, 8.699, 6.532], [7.443, 8.268, 9.41], [5.141, 10.35, 9.341], [6.654, 5.477, 9.874], [2.281, 4.495, 5.361], [3.054, 1.572, 9.905], [5.587, 2.757, 9.051], [5.264, 2.98, 4.517], [8.054, 9.194, 2.261], [7.341, 5.781, 4.33], [9.222, 4.487, 2.075], [8.467, 1.696, 2.328], [2.947, 10.187, 7.695], [5.196, 9.563, 1.57], [7.627, 6.712, 6.929], [0.97, 0.928, 6.605], [9.474, 7.835, 4.474], [5.328, 8.392, 7.403], [0.519, 0.758, 0.852], [4.705, 7.269, 9.745], [2.27, 8.679, 2.393], [7.861, 3.377, 4.538], [6.519, 3.939, 6.694], [7.815, 1.754, 7.72], [10.363, 1.839, 8.96], [4.712, 5.404, 4.547], [3.126, 3.475, 2.415], [2.216, 4.227, 8.787], [4.605, 5.585, 7.74], [3.129, 0.706, 2.033], [2.674, 1.295, 4.529], [0.394, 3.785, 0.137], [3.442, 2.701, 6.736], [5.925, 0.609, 3.764], [7.426, 9.159, 5.29], [4.005, 6.802, 2.131], [9.361, 6.234, 0.091], [0.432, 2.528, 3.77], [7.757, 3.284, 10.421], [1.791, 6.239, 10.516], [9.927, 5.115, 5.006], [5.689, 0.502, 6.625], [1.898, 7.006, 4.814], [0.418, 6.005, 7.547], [3.606, 9.336, 4.822], [9.086, 10.029, 7.652], [0.66, 9.833, 4.235], [2.889, 9.447, 10.272], [2.652, 7.477, 8.248], [0.388, 8.803, 9.519], [10.38, 8.236, 1.574], [5.504, 8.105, 3.962], [8.753, 4.43, 8.066]], "Sn": [[8.238, 5.055, 6.025], [4.506, 4.305, 6.212], [2.06, 9.973, 5.833], [0.207, 4.117, 8.544], [9.339, 9.466, 5.718], [4.229, 1.844, 3.226], [8.567, 8.159, 0.545], [5.475, 9.285, 5.584], [0.672, 7.852, 3.469], [1.622, 8.121, 0.54], [6.296, 6.818, 8.343], [1.556, 2.62, 5.576], [5.354, 6.219, 0.844], [6.924, 0.306, 1.972]]}}, "structure_relaxed_by_dft": {"cubic_cell_side_angstrom": 10.504, "positions_angstrom": {"Ga": [[3.207, 5.81, 9.049], [0.912, 5.757, 5.746], [5.742, 3.286, 0.297], [7.232, 3.374, 8.445], [0.172, 5.37, 1.137], [6.239, 4.462, 3.738], [4.127, 8.601, 2.848], [0.818, 7.712, 8.074], [7.976, 5.039, 0.755], [3.948, 8.814, 8.686], [9.624, 1.411, 7.193], [9.248, 3.137, 3.371], [4.147, 0.235, 0.487]], "In": [[7.505, 7.676, 3.626], [4.286, 1.396, 8.07], [2.948, 5.406, 3.41], [9.286, 1.834, 0.362], [1.317, 0.332, 9.365], [1.157, 0.761, 2.785], [6.995, 1.678, 5.46], [2.525, 3.373, 0.325], [7.194, 10.294, 8.612]], "O": [[9.014, 0.945, 5.38], [1.078, 5.975, 2.605], [0.041, 3.206, 6.732], [5.415, 1.735, 1.318], [6.193, 4.462, 1.834], [7.215, 6.833, 1.516], [4.209, 4.647, 0.062], [7.876, 0.209, 0.09], [0.612, 8.688, 6.533], [7.436, 8.262, 9.388], [5.131, 10.335, 9.328], [6.64, 5.46, 9.844], [2.289, 4.492, 5.347], [3.041, 1.565, 9.894], [5.558, 2.765, 9.033], [5.254, 2.973, 4.519], [8.054, 9.188, 2.244], [7.346, 5.784, 4.321], [9.205, 4.492, 2.082], [8.453, 1.699, 2.331], [2.935, 10.167, 7.683], [5.196, 9.55, 1.569], [7.651, 6.726, 6.922], [0.975, 0.928, 6.6], [9.463, 7.805, 4.485], [5.325, 8.38, 7.381], [0.495, 0.712, 0.844], [4.712, 7.28, 9.734], [2.255, 8.68, 2.398], [7.849, 3.37, 4.546], [6.509, 3.975, 6.694], [7.796, 1.761, 7.697], [10.354, 1.847, 8.95], [4.715, 5.407, 4.544], [3.144, 3.472, 2.413], [2.204, 4.208, 8.777], [4.594, 5.594, 7.725], [3.117, 0.705, 2.031], [2.681, 1.283, 4.534], [0.39, 3.759, 0.156], [3.431, 2.703, 6.731], [5.915, 0.597, 3.764], [7.426, 9.166, 5.275], [3.99, 6.801, 2.12], [9.358, 6.223, 0.072], [0.448, 2.521, 3.762], [7.746, 3.276, 10.405], [1.786, 6.22, 0.009], [9.926, 5.087, 4.98], [5.669, 0.504, 6.611], [1.914, 7.014, 4.822], [0.411, 5.985, 7.545], [3.606, 9.325, 4.8], [9.074, 10.017, 7.644], [0.646, 9.816, 4.236], [2.876, 9.43, 10.263], [2.637, 7.462, 8.251], [0.357, 8.782, 9.531], [10.361, 8.193, 1.588], [5.506, 8.075, 3.96], [8.745, 4.43, 8.057]], "Sn": [[8.241, 5.06, 6.013], [4.498, 4.306, 6.205], [2.059, 9.953, 5.821], [0.2, 4.103, 8.54], [9.336, 9.456, 5.709], [4.224, 1.837, 3.226], [8.573, 8.153, 0.524], [5.475, 9.273, 5.567], [0.671, 7.833, 3.476], [1.62, 8.103, 0.55], [6.297, 6.809, 8.322], [1.562, 2.618, 5.57], [5.345, 6.22, 0.838], [6.921, 0.311, 1.967]]}}, "run_times": ["melt and quench on the learned potential PET-MAD-S 1.6, 6 runs (97 to 100 atoms): 4,520 to 6,127 s each on 4 vCPUs (Intel Xeon).", "r²SCAN+rVV10 relaxation in VASP, 6 runs (97 to 100 atoms): 600 to 4,318 s each on 16 vCPUs (AMD EPYC, Intel Xeon).", "r²SCAN response to a field in VASP, 4 runs (97 atoms): 1,835 to 4,239 s each on 16 vCPUs (AMD EPYC, Intel Xeon).", "r²SCAN+rVV10 force constants in VASP, 4 runs (97 atoms): 847 to 2,373 s each on 16 vCPUs (AMD EPYC).", "r²SCAN+rVV10 elastic constants in VASP, 6 runs (97 to 100 atoms): 2,301 to 3,858 s each on 16 vCPUs (AMD EPYC, Intel Xeon).", "HSE06 levels in VASP, 4 runs (97 atoms): 280 to 377 s each on 16 vCPUs (AMD EPYC, Intel Xeon).", "r²SCAN optical spectrum in VASP, 4 runs (97 atoms): 1,315 to 1,947 s each on 16 vCPUs (AMD EPYC, Intel Xeon)."]}